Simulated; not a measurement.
{"formula": "SrCa2Te3", "space_group": "Immm", "property": "doping limits", "method": {"name": "r²SCAN+rVV10 supercells of the charged native defects, at one k-point, corrected for their size, and set against HSE06's band edges", "program": "VASP 6.6.1, with our DFT code for the band edges and the permittivity, and pydefect 0.10.1 for the correction", "known_error": "Where two crystals' limits differed by 0.75 eV or more, the one with the lower value had reached the higher measured carrier density in 26 of 26 p-type pairs, mostly against three oxides, and 36 of 47 n-type ones, and in wide gaps the limits can be too hopeful by 0.7 eV or more."}, "notes": ["The limits are from vacancies of Sr, Ca and Te; interstitial Sr, Ca and Te; the antisites Te on Sr, Te on Ca, Sr on Te and Ca on Te. Net charges are in brackets, with any spin. With its electrons paired, each is taken at its usual charges, or, if it has none, at growing charges of both signs, up to one that is too great for it, and beyond 4 only as far as its ions' full charges lead. Unpaired electrons are tried where one of those states has a level for them. A listed state needn't be the defect's stable one anywhere in the gap, and at a high charge may include carriers that the host traps beside it. The supercell has 48 atoms, and its images lie 11.2 Å apart. There, at one mean-value k-point, away from Γ, VASP relaxed 71 defect structures with PBEsol, and then, with r²SCAN+rVV10, each defect's best at each charge that it held. A relaxation stops, often at its first step in the second functional, once it is predicted to gain under 4 meV more in the first or 8 meV in the second, and that gain is counted. One that runs out of steps may have up to 50 meV left. The size correction (after Kumagai and Oba) uses a static permittivity of 11.0 to 11.6 by axis.", "A limit is the Fermi level at which the first of these native defects costs nothing, and says nothing of whether a dopant dissolves or is shallow.", "The remaining notes are on the crystal's structure and ground state.", "The gap in r²SCAN+rVV10 is typically 20 to 30% too narrow, by our tests.", "With spin–orbit coupling a gap in r²SCAN+rVV10 is usually too narrow, so it needn't be nearer the real one than the gap without."], "caution": "Some of these results are doubtful; see the notes after them.", "structure": {"cell": {"a": 4.561, "b": 6.472, "c": 13.688}, "sites": [["Sr", "2a", 0, 0, 0], ["Ca", "4i", 0, 0, 0.3345], ["Te", "2d", 0.5, 0, 0.5], ["Te", "4j", 0.5, 0, 0.1738]], "relaxed_in": "r²SCAN+rVV10", "starting_structure": "a calculated one from the Alexandria database"}, "values": {"host_band_gap_eV": 2.33, "p_type_limit_above_valence_band_eV": -0.5, "n_type_limit_below_conduction_band_eV": -1.12, "growth_for_these_limits": "the best for each doping", "are_only_lower_bounds": true}, "ground_state": {"method": "r²SCAN+rVV10", "program": "our DFT code", "energy_above_hull_meV_per_atom": 11, "magnetic_order": "none"}, "notes_on_the_results": {"notes": ["Aligned by the mean electrostatic potential, HSE06's valence-band top lies 0.24 eV below r²SCAN+rVV10's, and its conduction-band bottom 0.16 eV above r²SCAN+rVV10's, whose gap is 1.92 eV with the supercell's settings. These values leave out spin–orbit coupling, which narrows the ground state's gap by 0.27 eV. The chemical potentials are bounded by the crystal's competing phases, calculated in our DFT code with r²SCAN+rVV10 at 0 K. Any lower form of its own formula is ignored. These energies put the crystal 11 meV per atom above its competing phases of other formulas, which is within the functional's error, so it is taken as level with them, which narrows the chemical potentials' range or fixes them.", "p-type limit: −0.50 eV, counted from the valence-band top into the gap, and so inside the band. Only with the Fermi level there would Te on Sr (2+) and the Te vacancy (2+) cost nothing. This is with chemical potentials, counted from the elements at 0 K, of −3.47 eV for Sr, −3.24 eV for Ca and −0.61 eV for Te, in equilibrium with solid CaTe from the Materials Project and solid SrTe from the Materials Project.", "In that growth, with the Fermi level at the valence-band top, the formation energies, in the order in which the donors would pin it, are 1.00 eV for Te on Sr (2+), 1.00 eV for the Te vacancy (2+), 1.25 eV for Te on Ca (2+), 4.43 eV for Ca on Te (4+), 4.46 eV for Sr on Te (4+), 2.29 eV for interstitial Ca (2+), 4.27 eV for Ca on Te (3+, spin 1/2), 4.51 eV for Sr on Te (3+, spin 1/2), 3.42 eV for interstitial Sr (2+), 1.76 eV for Te on Sr (+, spin 1/2), 2.01 eV for Te on Ca (+, spin 1/2), 2.09 eV for the Te vacancy (+, spin 1/2), 5.17 eV for Ca on Te (2+) and 5.61 eV for Sr on Te (2+). Where a defect costs more at a greater charge, by these energies it never takes that charge with the Fermi level in the gap. Te on Sr (2+) has 6 Te at 3.06 Å, where Sr had 6 Te at 3.24 to 3.30 Å.", "n-type limit: −1.12 eV, counted from the conduction-band bottom into the gap, and so inside the band. Only with the Fermi level there would the Sr vacancy (2−) cost nothing. This is with chemical potentials, counted from the elements at 0 K, of −0.23 eV for Sr, 0.00 eV for Ca and −3.85 eV for Te, in equilibrium with elemental Ca, solid CaTe from the Materials Project and solid SrTe from the Materials Project.", "In that growth, with the Fermi level at the conduction-band bottom, the formation energies, in the order in which the acceptors would pin it, are 2.24 eV for the Sr vacancy (2−), 2.31 eV for the Ca vacancy (2−), 8.36 eV for Te on Ca (4−), 7.74 eV for Te on Ca (3−, spin 1/2), 6.36 eV for interstitial Te (2−), 7.35 eV for Te on Ca (2−), 7.46 eV for Te on Sr (2−), 4.37 eV for the Sr vacancy (−, spin 1/2), 4.43 eV for the Ca vacancy (−, spin 1/2), 6.17 eV for interstitial Te (−, spin 1/2), 8.35 eV for Te on Ca (−, spin 1/2) and 8.38 eV for Te on Sr (−, spin 1/2). Where a defect costs more at a greater charge, by these energies it never takes that charge with the Fermi level in the gap. Around the Sr vacancy (2−), its 6 nearest Te (at first 3.24 to 3.30 Å away) move about 0.05 Å outwards.", "Te on Sr (4+), Te on Sr (3+), Te on Ca (4+) and Te on Ca (3+) are left out, since each doesn't hold that charge here, and takes electrons from the valence band or from distant atoms. The Te vacancy (2−), the Te vacancy (−), Te on Sr (4−), Te on Sr (3−), Sr on Te (2−), Sr on Te (−), Ca on Te (2−) and Ca on Te (−) are left out, since each doesn't hold that charge here, and gives electrons to the conduction band or to distant atoms. Whether a defect holds a charge was tested only in PBEsol or r²SCAN, so a state that is left out might be held with the Fermi level between r²SCAN's band edge and HSE06's. Both limits lie beyond r²SCAN's own band edges, so such a state could pin the Fermi level sooner. A hole or an electron in a wide orbital that is made of a band's own states is taken to move with that band's edge from r²SCAN to HSE06. The formation energies above include that change, which is 0.24 eV for the Sr vacancy (−, spin 1/2) and 0.24 eV for the Ca vacancy (−, spin 1/2). Far inside a band, a charge state that wasn't calculated can form first. So may one that the defect doesn't hold at the band's edge. Such a limit can therefore be too hopeful, by up to about 1 eV.", "A separate study of Ca on Sr found a state at a charge of +1 that isn't counted here. In the same growth it would put the p-type limit at −0.30 eV, so the one that is given may be too hopeful."]}, "run_times": {"this_property": ["Our DFT code, r²SCAN single point, 2 runs (6 atoms): 6 s (48 k-points) and 11 s (192 k-points) on 4 vCPUs (AMD EPYC).", "Our DFT code, r²SCAN single point with band energies, 3 runs (6 atoms, 48 k-points): from 11 s (bands at 18 k-points) to 15 s (bands at 38 k-points) on 4 vCPUs (AMD EPYC), summing to 39 s.", "Our DFT code, HSE06 single point with band energies (6 atoms, 48 k-points, bands at 2 k-points): 47 s on 16 vCPUs (Intel Xeon).", "Our DFT code, r²SCAN single point with band energies (6 atoms, 135 k-points, bands at 4 k-points): 7 s on 4 vCPUs (Intel Xeon).", "Our DFT code, r²SCAN DFPT Γ-point phonons, permittivity and Born charges with their ground state (6 atoms, 72 k-points, further k-points of its own for the field's response): 32 s on 16 vCPUs (Intel Xeon).", "pydefect, finite-size charge corrections, 97 runs: 1 to 4 s each on 4 vCPUs (AMD EPYC), summing to 4.0 min.", "Its runs, timed or not, include those on the perfect crystal, and any on an element, but not those behind its hull of competing phases."]}}